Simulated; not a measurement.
{"formula": "KBiSn2Br8", "space_group": "P2/m", "property": "spin–orbit splittings at the band edges", "method": {"name": "r²SCAN with spin–orbit coupling", "program": "dft", "known_error": "In our tests on 11 semiconductors with no atom heavier than tellurium, r²SCAN's split-off energies were typically 5% under the measured ones (in Carrier and Wei, arXiv:cond-mat/0403409), while its gaps are usually too narrow, and its spin splittings have had only one test against measurement (Sakano et al., arXiv:1205.3005)."}, "notes": ["The bands, and so the gap, were made self-consistent with spin–orbit coupling, with no atom moved.", "The crystal has an inversion, which with time reversal keeps every level twofold, so no band's spins are split.", "Coordinates of k are in the reciprocal axes of the conventional cell.", "The remaining notes are on the crystal's structure and ground state.", "Without spin–orbit coupling, the gap in r²SCAN+rVV10 of a compound of Pb, Bi or Po can be far wider than the real one, as it is in PbTe and Bi₂Te₃.", "With spin–orbit coupling a gap in r²SCAN+rVV10 is usually too narrow, so it needn't be nearer the real one than the gap without."], "values": {"r²SCAN_gap_without_the_coupling_eV": 1.93, "r²SCAN_gap_with_the_coupling_eV": 1.33, "valence_top_at": "zone-boundary point k = (0, 0.5, 0)", "conduction_bottom_at": "zone-boundary point k = (0.5, 0, 0)", "valence_spin_splitting_meV": 0, "valence_spin_splitting_coefficient_α_eV_Å": 0, "conduction_spin_splitting_meV": 0, "conduction_spin_splitting_coefficient_α_eV_Å": 0}, "structure": {"cell": {"a": 6.787, "b": 8.836, "c": 7.107, "beta": 90.91}, "sites": [["K", "1a", 0, 0, 0], ["Bi", "1b", 0, 0.5, 0], ["Sn", "2l", 0.5, 0.2477, 0.5], ["Br", "2m", 0.2635, 0, 0.6297], ["Br", "2n", 0.2298, 0.5, 0.6629], ["Br", "4o", 0.2587, 0.2721, 0.1503]], "relaxed_in": "r²SCAN+rVV10", "starting_structure": "a calculated one from the Alexandria database"}, "ground_state": {"method": "r²SCAN+rVV10", "program": "dft", "energy_above_hull_meV_per_atom": 55, "magnetic_order": "none"}, "notes_on_the_results": {"notes": ["Without the coupling, neither edge is a threefold level that lies clear of the other bands, so no split-off energy is given."]}, "run_times": {"this_property": ["r²SCAN single point, 2 runs (12 atoms): 16 s (24 k-points) and 35 s (96 k-points) on 4 vCPUs (Intel Xeon).", "r²SCAN single point with band energies, 2 runs (12 atoms, 24 k-points): 13 s (bands at 71 k-points) and 14 s (bands at 49 k-points) on 16 vCPUs (Intel Xeon).", "r²SCAN+SOC single point with band energies (12 atoms, 24 k-points, with a search for the band edges over many further k-points): 14 s on 16 vCPUs (Intel Xeon).", "Together these used 14 vCPU-minutes."]}}